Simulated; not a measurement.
{"formula": "CsTiCl3", "space_group": "C2/m", "property": "a calculation that gave no result", "of": {"calculation": "the Raman spectrum"}, "method": {"name": "the Raman spectrum, for the crystal as relaxed in r²SCAN+U+rVV10 (U = 1.4 eV on Ti)", "program": "dft"}, "notes": ["The remaining notes are on the crystal's structure and ground state.", "In our tests on five chlorides and bromides, the gap in r²SCAN with a U was up to 1.5 eV too narrow.", "r²SCAN+U+rVV10 can choose the wrong magnetic order, or give one to a crystal that really has none.", "With a U, an order of the d orbitals can distort a crystal far more than it really does."], "structure": {"cell": {"a": 12.568, "b": 7.193, "c": 12.31, "beta": 90.12}, "sites": [["Cs", "4i", 0.333, 0, 0.1226], ["Cs", "4i", 0.3334, 0, 0.6267], ["Ti", "2a", 0, 0, 0], ["Ti", "2c", 0, 0, 0.5], ["Ti", "4i", 0.0004, 0, 0.2523], ["Cl", "4i", 0.1614, 0, 0.8741], ["Cl", "4i", 0.1628, 0, 0.3766], ["Cl", "8j", 0.0802, 0.2442, 0.1276], ["Cl", "8j", 0.0802, 0.2445, 0.6245]], "relaxed_in": "r²SCAN+U+rVV10 (U = 1.4 eV on Ti)", "starting_structure": "a calculated one from the Materials Project"}, "ground_state": {"method": "r²SCAN+U+rVV10", "program": "dft", "energy_above_hull_meV_per_atom": 0, "magnetic_order": "antiferromagnetic"}, "notes_on_the_results": {"notes": ["It was stopped before it finished.", "The remaining notes are on the crystal's structure and ground state.", "The crystal's relaxation began in space group P6_3/mmc with 10 atoms in the primitive cell, and didn't keep that symmetry."]}, "run_times": {"this_calculation": ["r²SCAN+U+rVV10 finite-difference Γ-point phonons with their ground state, unfinished (40 atoms, 16 k-points, spin-polarised): 8.8 h on 16 vCPUs (AMD EPYC)."]}}